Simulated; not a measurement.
{"formula": "Y3Ni2PdIn3", "space_group": "P-62m", "property": "optical response and colour of a metal", "method": {"name": "r²SCAN", "program": "dft", "known_error": "In our tests on 21 metals, its reflectance near 633 nm missed the measured one by 4 percentage points in the median, but by 19 to 28 in copper, TiN and AuAl₂, and in an earlier test by 38 in VN."}, "notes": ["The spectrum is that of independent particles, without local fields or spin–orbit coupling. The free electrons' damping isn't calculated, but taken as 0.1 eV. The transitions between bands are smeared by 0.1 eV, and their lifetimes, which would smooth peaks and dips, are left out.", "A reflectance is a flat surface's at normal incidence, and the colour is that of its mirror reflection in daylight. They and ε are means over polarisations. The film is free-standing and has that mean ε, and the sunlight is AM1.5G. The sphere is far smaller than the wavelength, and a value for a range is a mean over photon energy. The dip is the lowest clear local minimum from 390 to 750 nm, and its place is only rough.", "The lowest plasmon is taken as the first energy at which ε₁ rises through zero with an ε₂ under 2, or under 5 if that zero is sharp. The strongest peak of energy loss can lie far higher. Over 8 eV ε₁ often grazes zero, so the plasmon can be many eV wide, and another zero could have counted. Its energy hasn't been tested against measurement."], "structure": {"cell": {"a": 7.505, "c": 3.819}, "sites": [["Y", "3f", 0.4098, 0, 0], ["Ni", "2d", "1/3", "2/3", 0.5], ["Pd", "1a", 0, 0, 0], ["In", "3g", 0.7348, 0, 0.5]], "relaxed_in": "r²SCAN", "starting_structure": "a calculated one from the Open Quantum Materials Database"}, "values": {"unscreened_plasma_energy_of_free_electrons_eV": 3.87, "least_unscreened_plasma_energy_over_polarisations_eV": 3.09, "polarisation_of_plasmon_and_onset": "along c", "lowest_plasmon_eV": 12.59, "interband_onset_eV": null, "reflectance_percent": {"450 nm": 52, "550 nm": 53, "633 nm": 49, "650 nm": 50}, "permittivity_at_633_nm": {"ε1": 2.8, "ε2": 17}, "dip_in_reflectance": {"wavelength_nm": 600, "reflectance_percent": 48}, "interband_ε2": {"0.5 eV": 31, "0.75 eV": 33, "1 eV": 31, "1.25 eV": 21, "1.5 eV": 16, "2 eV": 17, "3 eV": 13, "5 eV": 6.2}, "colour_CIELAB": {"L*": 77, "a*": -5, "b*": 0, "C*": 5}, "sunlight_absorbed_by_an_opaque_piece_percent": 45, "daylight_through_a_10_nm_film_percent": 23, "width_of_hyperbolic_range_eV": 0.0, "absorption_of_a_small_sphere_in_water_um2_per_um3": {"400 to 700 nm": 16, "700 to 1350 nm": 6.8}, "mean_interband_ε2_from_800_to_2500_nm": 26}, "ground_state": {"method": "r²SCAN", "program": "dft", "energy_above_hull_meV_per_atom": 26, "magnetic_order": "none"}, "notes_on_the_results": {"notes": ["The free electrons' plasma energy is 3.87 eV (3.1 across c and 5.1 along c). The plasmon is given for light polarised along c, where the crystal conducts best. That polarisation's ε₁ first rises through zero at 1.67 eV, but with an ε₂ of 14 that is too damped to count as a plasmon. The lowest zero that is sharp, or has little loss, is the plasmon at 12.59 eV.", "Up to 8 eV, the mean ε₂ of the transitions between bands has a local peak of 23 at 2.3 eV. For light polarised along c, the ε₂ of the transitions between bands is already over 1 at 0.3 eV, the lowest energy that is looked at, so no onset is given. A clear window, in which it stays under 1 just above the plasmon, is looked for only where the plasmon lies under 5 eV.", "The absorption of a small sphere of it in water has no strong, clear peak between 0.5 and 5 eV, but rises to 80 μm² per μm³ by 5 eV. The sphere's plasmon needs ε₁ near −3.5 and a small ε₂.", "From 0.58 eV to 0.87 eV, ε₁ is negative for one polarisation and positive for another, and that is the widest of several such stretches. But to count as hyperbolic it has to be larger in size than ε₂ in both, and no such range is 0.05 eV wide. Within that stretch it comes nearest at 0.72 eV, where ε is 9.2 + 45i across c and −35 + 16i along c."]}, "run_times": {"this_property": ["r²SCAN single point with independent-particle optics (9 atoms, 396 k-points, 150 bands, k·p interpolation between the k-points): 1.7 min on 4 vCPUs (AMD EPYC)."]}}